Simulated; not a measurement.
{"formula": "SrB2O4", "space_group": "Pbcn", "property": "point defect", "of": {"defect": "Sm on Sr's site"}, "method": {"name": "HSE06 supercell at one k-point, with the atoms held where r²SCAN left them after a search in PBEsol, and corrected for its size, with the 4f electrons of Sm held in the core, as many as Sm³⁺ has", "program": "VASP 6.6.1, with our DFT code for the band gap and the permittivities, and pydefect 0.10.1 for the correction", "known_error": "This sort of defect wasn't checked systematically, but donors' levels deeper than 0.1 eV were 0.3 eV from measured ones on average, and anion vacancies' 0.5 eV; any level at which the 4f shell of Sm gains or loses an electron is missing, and so is any charge that needs one."}, "notes": ["Charges from +1 to −1 were calculated, in a supercell of 112 atoms whose images lie 10.9 Å apart. There, at one mean-value k-point, away from Γ, VASP relaxed twelve defect structures with PBEsol, and then, with r²SCAN, the best at each charge that the defect held. A relaxation stops, often at its first step in the second functional, once it is predicted to gain under 4 meV more in the first or 8 meV in the second, and that gain is counted. One that runs out of steps may have up to 50 meV left. The size correction (after Kumagai and Oba) uses a static permittivity of 5.4 to 7.4 by axis.", "The 4f electrons of Sm are held in the core, so any band edge, level or trapping that they would bring is left out.", "This Sm has its usual valence at a charge of +1, so at −1 the last electrons may be trapped on the host's atoms beside it. Only the nearest neighbours are listed, so longer bonds may be left out.", "The remaining notes are on the crystal's structure and ground state.", "A real form can lie above another if it is made at high pressure or temperature. DFT can also misrank two forms, as r²SCAN puts rutile above anatase, and hcp Co above bcc.", "The gap in r²SCAN is typically 20 to 30% too narrow, by our tests."], "caution": "Some of these results are doubtful; see the notes after them.", "structure": {"cell": {"a": 12.033, "b": 4.343, "c": 6.583}, "sites": [["Sr", "4c", 0, 0.2382, 0.25], ["B", "8d", 0.1943, 0.3305, 0.6262], ["O", "8d", 0.091, 0.2364, 0.5944], ["O", "8d", 0.2112, 0.3503, 0.1471]], "relaxed_in": "r²SCAN", "starting_structure": "a measured one from the Crystallography Open Database"}, "values": {"host_band_gap_eV": 6.83, "stable_charges": null, "transition_levels": [{"charges": "+1/-1", "above_valence_band_eV": null, "below_conduction_band_eV": null}]}, "ground_state": {"method": "r²SCAN", "program": "our DFT code", "energy_above_hull_meV_per_atom": 7, "magnetic_order": "none"}, "notes_on_the_results": {"notes": ["VASP then ran HSE06 on three of the defect's structures and on the perfect cell, with the atoms held. Those are the states that were stable in r²SCAN or might become so, and the hybrid hasn't tested any other charge. The valence-band top is the perfect cell's highest level, moved by r²SCAN's step from its k-point to the true top, and the gap of 6.8 eV is HSE06's by our DFT code.", "As the Fermi level rises through the gap, the defect's charge seems to go from +1 to −1. (+1/−1) isn't settled: at a charge of 0, the study in r²SCAN, with self-interaction taken out, traps its electron, and the hybrid binds it less than that study does, and by under 0.6 eV if at all, on a structure from that study. Whatever that state's energy, the charges +1 and −1 cross 5.81 eV above the valence-band top and 1.03 eV below the conduction-band bottom, so the donor level is at least that deep. The charge of −1 may not be stable at all, since the state at a charge of 0 may lie lower.", "Counting from the valence-band top, the study from r²SCAN's energies, in the same gap, has (+1/0) at 5.51 eV; (0/−1) unsettled at 6.02 eV. That study's energy at a charge of 0 isn't plain r²SCAN's, whose self-interaction tends to spread a carrier. The trapped electron's energy is taken from its orbital, as calculated in the same structure without that carrier.", "At a charge of +1, it has 8 O at 2.34 to 2.63 Å, where Sr had 8 O at 2.52 to 2.73 Å. At a charge of −1, it has 8 O at 2.23 to 2.77 Å and 1 B at 2.62 Å, where Sr had 8 O at 2.52 to 2.73 Å, and one B atom has moved 0.9 Å towards the defect's site.", "With self-interaction taken out, the study in r²SCAN traps an electron 1.32 eV from the conduction-band bottom, at a charge of 0. Methods can differ by half an eV or more on such a carrier, even on one structure.", "These further numbers aren't settled. A state at a charge of 0 isn't counted, since a carrier is bound less than in r²SCAN with its self-interaction taken out. If it is counted, then by HSE06's own states, at +1, 0 and −1, the metastable (+1/0) lies 0.51 eV below the conduction-band bottom.", "HSE06 often makes so wide a gap too narrow, by a few tenths of an eV or, in the widest, by over 2 eV, so levels may lie further from one edge or both than is given, and one just inside the true gap may be missed.", "The remaining notes are on the crystal's structure and ground state.", "The crystal lies 7 meV per atom above another structure of this formula, one built by analogy with a form of SrB₂S₄, in space group P2_1/c."]}, "run_times": {"this_property": ["Our DFT code, r²SCAN single point (28 atoms, 24 k-points): 12 s on 4 vCPUs (Intel Xeon 6975P-C).", "Our DFT code, HSE06 single point with band energies (28 atoms, 30 k-points, bands at 1 k-point): 88 s on 16 vCPUs (AMD EPYC).", "Our DFT code, r²SCAN single point with band energies (28 atoms, 64 k-points, bands at 4 k-points): 18 s on 4 vCPUs (AMD EPYC).", "Our DFT code, r²SCAN DFPT Γ-point phonons, permittivity and Born charges with their ground state (28 atoms, 24 k-points, further k-points of its own for the field's response): 5 s on one H100 GPU.", "pydefect, finite-size charge corrections, 21 runs: 2 to 4 s each on 4 vCPUs (AMD EPYC), summing to 57 s.", "Its runs, timed or not, include those on the perfect crystal, and the semilocal search for the defect's structures."]}}